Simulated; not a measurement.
{"formula": "Sr2P2TeO9", "space_group": "P-1", "property": "Seebeck coefficient against doping and temperature", "of": {"carriers": "electrons"}, "method": {"name": "Boltzmann equation at a constant relaxation time, on r²SCAN's bands with spin–orbit coupling", "program": "The DFT code and BoltzTraP2 26.3.1", "known_error": "In our only tests with gaps over 1 eV in r²SCAN, on three oxides and TiCoSb, whose gaps reach 2.2 eV, it fell short of all 14 measured coefficients, typically by a third. Our checks add no k-points between the lines that a note describes, so a value can occasionally be off by several times what they show, above all where many bands cross near an edge, as in a supercell."}, "notes": ["Each mass is that of one parabolic band with as many electrons and the same conductivity or Seebeck coefficient.", "While one sign of carrier conducts, the coefficient depends on how the relaxation time changes with energy, and not on its length. The second set of values has scattering in proportion to the density of states, which in doped crystals missed measurements by more, nearly always falling short, and sometimes had the wrong sign.", "The highest power factor is sought among the dopings of 10¹⁷ to 10²¹ per cm³ that give the coefficient the carriers' own sign, and leave the Fermi level within 0.5 eV of the gap.", "Doping only moves the Fermi level in the static crystal's bands, which is crude at 10²¹ per cm³. Phonon drag and polarons are left out, and whether the crystal can be so doped or so heated isn't calculated.", "The remaining notes are on the crystal's structure and ground state.", "The gap in r²SCAN is typically 20 to 30% too narrow, by our tests."], "caution": "Some of these results are doubtful; see the notes after them.", "structure": {"cell": {"a": 6.703, "b": 7.269, "c": 8.617, "alpha": 77.71, "beta": 78.83, "gamma": 72.8}, "sites": [["Sr", "2i", 0.1, 0.3766, 0.2433], ["Sr", "2i", 0.3723, 0.8016, 0.4228], ["P", "2i", 0.1327, 0.1309, 0.6383], ["P", "2i", 0.3757, 0.518, 0.8161], ["Te", "2i", 0.344, 0.8959, 0.9576], ["O", "2i", 0.0554, 0.6906, 0.356], ["O", "2i", 0.0667, 0.9406, 0.6711], ["O", "2i", 0.1871, 0.54, 0.9447], ["O", "2i", 0.2816, 0.149, 0.4785], ["O", "2i", 0.2793, 0.1216, 0.7678], ["O", "2i", 0.3243, 0.5267, 0.6496], ["O", "2i", 0.3692, 0.0807, 0.1028], ["O", "2i", 0.4502, 0.6754, 0.15], ["O", "2i", 0.4842, 0.686, 0.8078]], "relaxed_in": "r²SCAN", "starting_structure": "a guess, made by putting other elements into another crystal's structure, and relaxing or resizing it with learned potentials"}, "values": {"net_doping_per_cm3": [1e+18, 1e+19, 1e+20, 1e+21], "seebeck_coefficient_microvolt_per_K": {"300 K": [-604, -406, -211, -45], "600 K": [-667, -469, -271, -80], "900 K": [-697, -499, -300, -100]}, "seebeck_coefficient_with_scattering_by_density_of_states_microvolt_per_K": {"300 K": [-577, -380, -193, -32], "600 K": [-649, -451, -254, -62], "900 K": [-680, -482, -283, -85]}, "seebeck_coefficient_by_axis_microvolt_per_K": {"best conducting": {"300 K": [-606, -407, -212, -46], "600 K": [-668, -470, -272, -85], "900 K": [-700, -502, -303, -108]}, "second": {"300 K": [-607, -409, -214, -43], "600 K": [-668, -470, -272, -71], "900 K": [-693, -495, -295, -84]}, "third": {"300 K": [-517, -318, -118, 58], "600 K": [-571, -372, -172, -6], "900 K": [-618, -420, -223, -89]}}, "conductivity_over_relaxation_time_1e18_per_ohm_m_s": {"300 K": [0.015, 0.15, 1.5, 12], "600 K": [0.013, 0.13, 1.3, 11], "900 K": [0.012, 0.12, 1.2, 10]}, "conductivity_over_relaxation_time_by_axis_1e18_per_ohm_m_s": {"best conducting": {"300 K": [0.028, 0.28, 2.8, 24], "600 K": [0.026, 0.26, 2.5, 22], "900 K": [0.023, 0.23, 2.3, 20]}, "second": {"300 K": [0.015, 0.15, 1.5, 13], "600 K": [0.014, 0.14, 1.4, 12], "900 K": [0.013, 0.13, 1.2, 10]}, "third": {"300 K": [0.00092, 0.009, 0.068, 0.066], "600 K": [0.0004, 0.0039, 0.033, 0.076], "900 K": [0.00023, 0.0023, 0.02, 0.085]}}, "fermi_level_above_the_conduction_band_bottom_eV": {"300 K": [-0.12, -0.06, 0.01, 0.16], "600 K": [-0.29, -0.17, -0.04, 0.15], "900 K": [-0.48, -0.3, -0.11, 0.13]}, "conductivity_mass_in_electron_masses": {"300 K": [1.9, 1.9, 1.9, 2.3], "600 K": [2.1, 2.1, 2.1, 2.5], "900 K": [2.3, 2.3, 2.4, 2.8]}, "seebeck_mass_in_electron_masses": {"300 K": [2.4, 2.4, 2.3, 1.5], "600 K": [1.9, 1.9, 1.9, 1.4], "900 K": [1.6, 1.6, 1.6, 1.2]}, "highest_power_factor_over_relaxation_time_1e10_W_per_m_K2_s": {"300 K": 6.9, "600 K": 12, "900 K": 15}, "doping_at_that_power_factor_per_cm3": {"300 K": 2e+20, "600 K": 3e+20, "900 K": 4e+20}, "seebeck_coefficient_at_that_power_factor_microvolt_per_K": {"300 K": -164, "600 K": -176, "900 K": -187}, "gap_of_these_bands_eV": 4.07}, "ground_state": {"method": "r²SCAN", "program": "dft", "energy_above_hull_meV_per_atom": 0, "magnetic_order": "none"}, "notes_on_the_results": {"notes": ["The bands have a gap of 4.07 eV, against a gap of 4.11 eV without spin–orbit coupling.", "Within 0.3 eV of their bottom, the conduction bands have minima at the zone-boundary point k = (0.5, 0.5, 0) (one valley). Here k is in the reciprocal axes of the conventional cell. Valleys with a barrier of under 15 meV between them count as one. Where two bands cross, the interpolation can make the crossing look like a valley.", "The sums count the calculated bands' states within 1.2 eV of the band edges, with BoltzTraP2's limit on the Fermi function's argument (fd._FD_XMAX) set to 60. For the second set, our script finds the mean squared velocity at each energy in bins of 0.005 meV, on up to eight randomly shifted k-meshes.", "BoltzTraP2 interpolated the bands from 1,172 k-points that symmetry leaves distinct, and misses further points near the edges by about 1 meV. The crystal's lattice planes lie up to 8.3 Å apart, so each k-point near a band edge was put on a line of 16 across the zone, at right angles to those planes. As a check, the sums were repeated with lines of half as many, and with a Fourier series that is smoother from one line to the next, each time with other random shifts. That changes the given tables of Seebeck coefficients and conductivities by 1% or less, with a coefficient's size taken as at least 86 μV/K and at most 500.", "The values without an axis are for grains of all orientations side by side. In so low a symmetry the axes are the conductivity's principal ones, which are found anew at each doping and temperature. It can conduct under 5% as well along the third as it does at best, so the coefficient there is of little use."]}, "run_times": {"this_property": ["r²SCAN+SOC single point with band energies, 2 runs (28 atoms, 32 k-points): 48 s (bands at 51 k-points) and 2.9 min (bands at 184 k-points) on 16 vCPUs (Intel Xeon).", "r²SCAN+SOC single point with band energies, 5 runs (28 atoms, 32 k-points, bands at 195 k-points): 5.2 to 12 min each on 16 vCPUs (Intel Xeon), summing to 40 min.", "BoltzTraP2, band interpolation and Boltzmann transport, 3 runs (28 atoms, 15 bands): from 38 s (588 irreducible k-points) to 48 s (1,172 irreducible k-points) on 4 vCPUs (AMD EPYC), summing to 2.2 min.", "BoltzTraP2, band interpolation and search for valleys (28 atoms, 15 bands, 203 irreducible k-points): 2 s on 4 vCPUs (AMD EPYC).", "Together these used 12 vCPU-hours."]}}